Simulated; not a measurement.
{"formula": "Ba6RhN2Br3", "space_group": "C2/m", "property": "refractive index and optical absorption", "method": {"name": "r²SCAN+rVV10 by independent particles, moved to HSE06's gap, without excitons, local fields, phonons or spin–orbit coupling", "program": "dft", "known_error": "In our tests on 54 crystals with direct gaps over 1.2 eV, it missed the refractive index measured below the gap by 3% on average, while Abbe numbers were about a quarter too high, and absorption near the edge was often only half the measured."}, "notes": ["The onsets share the error of HSE06's gap. In our tests on 13 compounds of Ru, Rh or Os without moments, to which it gave under 2.3 eV, HSE06's gap was always wider than the measured one, by 0.35 eV on average.", "Coordinates of k are in the reciprocal axes of the conventional cell.", "The remaining notes are on the crystal's structure and ground state.", "In our tests on compounds of Rh, Ir, Pd, Pt or Au with oxygen or a halogen, the gap in r²SCAN+rVV10 was typically 30 to 50% narrower than HSE06's, which may itself be too wide."], "caution": "Some of these results are doubtful; see the notes after them.", "structure": {"cell": {"a": 7.32, "b": 12.689, "c": 8.223, "beta": 107.34}, "sites": [["Ba", "4i", 0.2916, 0, 0.8109], ["Ba", "8j", 0.241, 0.1777, 0.1902], ["Rh", "2a", 0, 0, 0], ["N", "4g", 0, 0.3327, 0], ["Br", "2d", 0, 0.5, 0.5], ["Br", "4h", 0, 0.1621, 0.5]], "relaxed_in": "r²SCAN+rVV10", "starting_structure": "a calculated one from the Alexandria database"}, "values": {"refractive_index_at_long_wavelengths": 2.6, "electronic_permittivity": 6.74, "refractive_index_at_589_nm": 3.25, "refractive_index_at_589_nm_by_polarisation": {"nearly perpendicular to the ab plane": 2.91, "along b": 3.46, "at 10° from a": 3.5}, "birefringence_at_long_wavelengths": 0.129, "birefringence_at_589_nm": 0.586, "abbe_number": null, "onset_of_direct_absorption_at_1_per_μm_eV": 1.94, "onset_above_band_gap_eV": 0.1, "onset_of_direct_absorption_at_10_per_μm_eV": 2.04, "direct_absorption_at_589_nm_per_μm": 9.6, "efficiency_of_an_ideal_solar_cell_0.5_μm_thick_by_direct_absorption_percent": 22.6}, "ground_state": {"method": "r²SCAN+rVV10", "program": "dft", "energy_above_hull_meV_per_atom": 0, "magnetic_order": "none"}, "notes_on_the_results": {"notes": ["Every transition is moved up by 0.23 eV, which makes the least direct gap 1.94 eV, as in HSE06. The band gap in HSE06 is 1.84 eV, and without phonons nothing is absorbed between the two.", "The transition across r²SCAN+rVV10's least direct gap, at the zone-boundary point k = (0, 1, 0.5), is weak: its Kane energy 2|p|²/m is 0.14 eV, as a mean over polarisations. The first transition at that point whose mean Kane energy is 1 eV or more lies 0.61 eV higher.", "Some polarisation reaches 1 per μm at 1.94 eV, and at 2.06 eV all of them do, a spread of 0.12 eV. The first polarisation lies nearly perpendicular to the ab plane and the last at 8° from a, 89° apart.", "Up to 9 eV, the mean ε₂, smoothed by 0.1 eV, has peaks of 8.2 at 2.9 eV and 5.1 at 6.6 eV.", "Light of 589 nm lies above the direct gap, so the index there is the real part of a complex one, which we haven't tested and which can change fast with the wavelength. The mean index rises by 0.1215 from 656 to 486 nm, for an Abbe number of 18.5, which doesn't count, since the crystal absorbs at or near those wavelengths.", "Sunlight (AM1.5G) offers 18.5 mA/cm² above the band gap of 1.84 eV, of which a film 500 nm thick on a mirror, with no reflection at its front, absorbs 16.0 by direct transitions. With only the radiative loss of a perfect absorber with that gap, a film's efficiency would be 22.6%."]}, "run_times": {"this_property": ["HSE06 single point with band energies (12 atoms, 30 k-points, bands at 7 k-points): 42 s on 16 vCPUs (Intel Xeon).", "r²SCAN+rVV10 single point with independent-particle optics (12 atoms, 48 k-points, 153 bands, k·p interpolation between the k-points): 57 s on 4 vCPUs (AMD EPYC).", "r²SCAN+rVV10 single point with independent-particle optics (12 atoms, 48 k-points, 1 k-point for the optics, 59 empty bands): 25 s on 4 vCPUs (AMD EPYC).", "Together these used 17 vCPU-minutes."]}}